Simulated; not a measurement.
{"formula": "Sb2Te3", "space_group": "R-3m", "property": "the elastic constants, and the bulk, shear and Young's moduli, in a hybrid", "method": {"name": "small strains in a hybrid, starting from the crystal as relaxed in B3LYP", "program": "dft", "run_in": "B3LYP", "as_run": ["The DFT code strained the relaxed crystal in B3LYP. Its stresses are corrected for a coarse k-mesh by runs of r²SCAN."], "by_quantity": ["elastic constant C₁₁, elastic constant C₁₂, elastic constant C₁₃, elastic constant C₃₃, elastic constant C₄₄, elastic constant C₆₆: B3LYP; from a calculation that gave no moduli"], "in_general": "The crystal is strained slightly along each independent direction, in the hybrid that relaxed it and its own magnetic order. Each cell's atoms are relaxed on a coarse k-mesh, and r²SCAN's change of stress on a fine one corrects for that, except in a magnetic or correlated insulator, or where a strain nearly closes r²SCAN's gap. The moduli are Hill's means at 0 K. The DFT code relaxes the crystal and each strained cell's atoms, and gives the stresses. Our own scripts combine them and fit the constants."}, "notes": ["The DFT code strained the relaxed crystal in B3LYP. Its stresses are corrected for a coarse k-mesh by runs of r²SCAN."], "caution": "Some of these results are doubtful; see the notes after them.", "structure": {"cell": {"a": 4.386, "c": 43.717}, "sites": [["Sb", "6c", 0, 0, 0.3799], ["Te", "3a", 0, 0, 0], ["Te", "6c", 0, 0, 0.2485]], "relaxed_in": "B3LYP", "starting_structure": "a measured one from the Crystallography Open Database"}, "values": {"bulk_modulus_in_GPa": null, "shear_modulus_in_GPa": null, "Young's_modulus_in_GPa": null}, "notes_on_the_results": {"notes": ["Elastic constants in GPa (atoms relaxed under strains of about 1%, x along a and y in the plane of a and b): C₁₁ = 42.9, C₁₂ = 9.7, C₁₃ = 0.2, C₃₃ = 0.2, C₄₄ = 0.0, C₁₄ = −0.1.", "Hill's mean would give a bulk modulus of 6.0 GPa and a shear modulus of 4.2 GPa. Those may be far off, and don't count as results, since the strain ε₃ costs too little to tell whether the crystal is mechanically stable."], "on_the_method": {"caveats": ["Its layers, chains or molecules are all but unbound in this functional, so its volume probably depends on where the relaxation stopped."]}}, "run_times": {"this_calculation": ["r²SCAN relaxation in a fixed cell for the elastic constants (5 atoms, 256 k-points, 5 steps): 42 s on 4 vCPUs (AMD EPYC).", "r²SCAN relaxation in a fixed cell for the elastic constants, 4 runs (5 atoms, 256 k-points): from 21 s (5 steps) to 95 s (6 steps) on 16 vCPUs, summing to 3.5 min.", "B3LYP relaxation in a fixed cell for the elastic constants, 4 runs (5 atoms, 49 k-points, 3 steps): 1.8 to 4.9 min each on 16 vCPUs (AMD EPYC), summing to 13 min.", "r²SCAN single point for the elastic constants, 8 runs (5 atoms): from 3 s (49 k-points) to 18 s (256 k-points) on 4 vCPUs, summing to 79 s.", "Together these used 4.5 vCPU-hours."]}}